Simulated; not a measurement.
{"formula": "K2NpW3O12", "space_group": "R-3m", "property": "magnetic ground state among collinear orders", "method": {"name": "r²SCAN+U (U = 1 eV on Np and 3 eV on W)", "program": "dft", "known_error": "Our tests don't give its error for the magnetic order of a compound of Np or Pu, and it can choose the wrong order, or give one to a crystal that really has none."}, "notes": ["The moments are spins alone, and a site's is that within a sphere whose radius is about 0.4 of its atom's shortest bond.", "The values with spin–orbit coupling rest on a further run, with no atom moved and the spins started along c. All the others leave it out. A small change in an actinide's spin doesn't show that the coupling matters little.", "The moments on neptunium are the spins alone, without the orbital moment, which opposes the spin and is usually as large or larger. The real moments on neptunium, and their order, may be quite different, or they may vanish.", "With spin–orbit coupling a gap in r²SCAN+U is usually too narrow, so it needn't be nearer the real one than the gap without."], "caution": "Some of these results are doubtful; see the notes after them.", "values": {"magnetic_order": "antiferromagnetic", "kind_of_order_is_decided_in_this_method": true, "net_moment_μB_per_formula_unit": 0.0, "site_moments_μB": {"Np": [2.58, -2.58]}, "with_spin_orbit": {"sizes_of_spin_moments_μB": {"Np": 2.44}}, "without_it_on_the_same_k_points": {"sizes_of_spin_moments_μB": {"Np": 2.58}}, "list_of_orders": [{"order": "the ground state's order (spins opposed in none of the Np–Np pairs at 7.38 Å and all at 7.58 Å)", "energy_meV_per_magnetic_atom": -1.5}, {"order": "spins opposed in 2/3 of the Np–Np pairs at 7.38 Å and 2/3 at 7.58 Å", "energy_meV_per_magnetic_atom": -0.7}, {"order": "spins opposed in 2/3 of the Np–Np pairs at 7.38 Å and 1/3 at 7.58 Å", "energy_meV_per_magnetic_atom": -0.3}, {"order": "parallel spins", "energy_meV_per_magnetic_atom": 0}]}, "structure": {"cell": {"a": 7.383, "c": 18.81}, "sites": [["K", "6c", 0, 0, 0.3373], ["Np", "3a", 0, 0, 0], ["W", "9d", 0.5, 0, 0.5], ["O", "18h", 0.1204, 0.8796, 0.1788], ["O", "18h", 0.1433, 0.8567, 0.9325]], "relaxed_in": "r²SCAN+U (U = 1 eV on Np and 3 eV on W)", "starting_structure": "a calculated one from the Alexandria database"}, "ground_state": {"method": "r²SCAN+U", "program": "dft", "energy_above_hull_meV_per_atom": 67}, "notes_on_the_results": {"notes": ["By their coarse meshes of k-points, the list's energies can be several meV off.", "Spins are parallel out to 7.38 Å, and opposed in all of the Np–Np pairs at 7.58 Å and in all at 10.58 Å. The spins form alternating (001) layers, 6.3 Å apart. With its spins parallel, the net moment is 3.00 μB per formula unit, which counts the spin outside the spheres too. The spins lie 7.4 Å or more apart and hardly couple, so they would be paramagnetic at all but the lowest temperatures.", "This is the lowest state found from five collinear starts. The list's distances and energies, per Np, are from rougher runs with fewer k-points, on the structure relaxed from parallel spins. With the full k-points, and relaxed only where that promised a gain, this state lies 1.5 meV per Np below parallel spins. Relaxing this order promised next to no gain, so its structure is the one to which the parallel start relaxed. The list leaves out the state without moments, which lies at +2037.", "The electrons with a U may settle in several states, and this is the lowest that a search found in this cell. A run that starts from free atoms' orbitals, with high parallel spins, ends instead in a metal. That lies 7 meV per atom above the lowest state that a search of the orbitals finds, with both on a starting guess that a learned potential had relaxed and DFT hadn't.", "The ground state's band edges weren't searched for again with spin–orbit coupling, so its gap with that may be too wide."]}}